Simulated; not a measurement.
{"material": "amorphous SiO₂/largely crystalline HfO₂ with an oxide layer of 75% Mo and 25% V", "family": "dipole layers between amorphous silica and largely crystalline hafnia", "design": {"dopant": "V", "codopant": "Mo", "share": 75}, "added_cations_1e14_per_cm2": {"Mo": 5.44, "V": 1.81}, "method": "Learned potentials made this structure. NEP89 quenched the two films, and PET-MAD relaxed them, and then, with every mass set to 25 u, melted the middle of the stack at 5000 K, held it at 3200 K for 4.5 ps, cooled it to 1400 K in 9 ps and then to 100 K, and relaxed it. r²SCAN at 500 eV (PAW, Γ point, dipole correction) then relaxed it for up to 12 steps, towards 0.12 eV/Å. Atoms tagged 0 stayed where the potentials put them, and those tagged 2 moved as one body. The undoped stacks' and crystalline oxides' values were calculated beforehand in the DFT code, with the same PAW files. A threshold shift is the vacuum step of a blank, which is the same stack with a layer of HfO₂, less this stack's.", "check_against_measurements": "This method missed its check: for six elements, differences between mean shifts were 0.32 V off, where 0.25 was allowed and predicting no change gives 0.44. That supports a large change's direction, and not its size. The other quantities are unchecked. No measured shift was compared for Mo. No measured shift was compared for V.", "limits": "There is no silicon channel, gate metal or fixed charge, and the layer was put at the interface by hand. The potentials have no explicit long-range electrostatics. PET-MAD's energies favour large dipoles more than r²SCAN's do, so it probably exaggerates differences between layers. The slab's free faces can set its gap. The melt's height is fixed by an assumed volume for each oxide, which the added thickness mostly repeats.", "note": "This is one small glass. Its step scatters from glass to glass by 0.6 to 1.2 V, depending on the layer, so only the mean of many is a prediction. A state's shares are as the DFT code divides it among the atoms, and another division would give other shares.", "zero_of_the_shifts": "The blank only adds HfO₂ to HfO₂, which should shift nothing, yet its vacuum step lies 0.26 ± 0.05 V from that of the stack with no layer, for an unknown cause. So the zero of these shifts is unsure by about that much, and those from the blank were mostly more negative than the measured ones. This layer's mean shift is negative from the blank and positive from the stack with no layer, so the calculation doesn't show which way it moves a threshold.", "threshold_shift_of_all_cells_V": {"mean": -0.216, "standard_error": 0.086, "cells": 121, "mean_from_the_stack_with_no_layer": 0.033}, "r2SCAN": {"vacuum_step_hafnia_less_silica_eV": -0.314, "slab_gap_eV": 1.626, "highest_filled_state_shares": {"O": 0.95, "Si": 0.0, "Hf": 0.05, "V": 0.0, "Mo": 0.0}, "lowest_empty_state_shares": {"O": 0.26, "Si": 0.0, "Hf": 0.0, "V": 0.62, "Mo": 0.12}, "threshold_shift_V": -1.206, "largest_force_left_eV_per_angstrom": 0.034, "dopants": {"Mo": {"effective_coordination_number": 3.95, "oxygen_bond_angstrom": 1.783, "share_of_its_oxygens_on_Si": 0.33, "share_of_its_oxygens_on_Hf": 0.22}, "V": {"effective_coordination_number": 3.96, "oxygen_bond_angstrom": 1.75, "share_of_its_oxygens_on_Si": 0.11, "share_of_its_oxygens_on_Hf": 0.22}}, "Si_O_Si_bridges": 43, "oxygens_on_one_Si": 10, "O_O_bonds": 0}, "structure_from_the_learned_potentials": {"cell_angstrom": [10.5, 10.5, 31.0], "elements": "O Si O Si O O O Si O O Si Si O O Si Si O Si O Si O O O O O O Si O O Si Si O Si O O O O O O O O O Si O Si Si Si Si O O O O O O O O Si Si O O O O Si Si O O Si O O O O Si O O Hf O Hf O O O O O O O Hf Hf O Hf O O O O O O O O O O O Hf O Hf O O O Hf Hf O Hf O Hf O O O O Hf O O O O O Hf Hf Hf O Hf O Hf O O O O O Hf Hf O Hf Hf Hf O Hf O Hf O O V O O O V O Mo O O O O O O O O O Mo O Mo Mo Mo O O O O O O O Mo O", "tags": "1001101011100111000101100011100111001000000110010111100010001011001111101211211111111112221221112222222121112221222121212221111122212112222111221111111111111111111111111111111", "positions_angstrom": [[2.223, 0.405, 16.884], [8.084, 5.656, 6.779], [2.458, 1.23, 7.975], [9.646, 2.66, 14.263], [4.068, 6.229, 10.158], [4.621, 7.228, 5.684], [2.442, 2.922, 10.049], [8.967, 0.831, 7.363], [3.57, 7.029, 12.675], [6.35, 9.116, 11.183], [2.969, 3.336, 11.522], [7.81, 8.662, 6.98], [7.625, 8.585, 8.614], [8.243, 6.812, 10.863], [2.989, 6.291, 11.389], [7.058, 9.488, 9.79], [8.011, 5.58, 8.408], [2.859, 3.557, 5.946], [8.404, 7.239, 6.452], [7.74, 6.617, 12.422], [5.014, 1.647, 7.422], [8.472, 7.572, 13.523], [9.68, 2.99, 12.687], [6.356, 9.006, 6.348], [0.539, 3.223, 8.144], [4.599, 8.04, 8.147], [5.824, 2.399, 11.371], [9.173, 4.437, 10.484], [6.155, 6.774, 12.744], [5.016, 5.669, 6.098], [3.93, 6.607, 8.574], [5.529, 0.98, 12.078], [1.232, 7.39, 9.379], [2.47, 4.826, 11.84], [9.648, 1.973, 6.415], [4.716, 5.544, 7.676], [0.395, 0.128, 11.164], [10.43, 6.488, 9.131], [6.643, 5.344, 6.014], [5.637, 10.237, 8.937], [2.336, 6.854, 8.331], [2.965, 3.714, 7.558], [6.07, 1.26, 8.569], [7.245, 2.987, 11.807], [4.879, 7.527, 13.424], [10.417, 3.417, 6.625], [4.815, 8.59, 6.618], [8.353, 7.69, 15.121], [9.85, 0.458, 8.658], [7.41, 10.295, 13.413], [8.617, 9.804, 10.401], [2.342, 2.204, 12.505], [1.711, 7.139, 10.906], [3.967, 4.629, 5.351], [7.546, 1.38, 7.922], [0.984, 8.976, 9.223], [6.095, 10.031, 12.508], [3.644, 0.997, 6.833], [3.87, 9.921, 6.403], [9.304, 4.615, 6.394], [4.578, 3.366, 11.695], [1.226, 3.705, 5.642], [8.987, 5.869, 9.693], [8.58, 3.875, 11.888], [8.76, 9.914, 6.576], [3.258, 1.998, 5.586], [10.195, 9.973, 9.85], [5.056, 9.129, 13.361], [5.926, 2.281, 9.778], [8.186, 5.125, 12.831], [4.842, 0.539, 17.624], [2.073, 2.758, 8.51], [6.758, 4.809, 19.997], [3.218, 9.064, 23.827], [8.549, 3.726, 20.306], [8.397, 2.441, 21.978], [1.466, 7.949, 24.113], [1.025, 8.416, 18.036], [1.503, 7.689, 21.978], [10.226, 10.07, 20.012], [6.68, 10.142, 19.843], [10.17, 2.4, 20.107], [3.217, 10.049, 19.749], [9.795, 4.017, 15.153], [3.245, 0.995, 21.357], [3.234, 6.226, 21.523], [5.009, 2.469, 21.934], [10.217, 0.036, 25.215], [8.465, 4.134, 25.641], [4.964, 4.133, 25.649], [3.22, 7.548, 20.018], [8.468, 1.328, 25.59], [1.468, 9.388, 25.639], [4.967, 7.7, 21.938], [4.993, 5.179, 21.784], [8.758, 3.852, 18.077], [10.216, 9.064, 23.826], [8.465, 9.386, 25.641], [4.966, 6.577, 25.592], [3.218, 5.284, 25.217], [10.213, 1.287, 23.631], [3.218, 0.033, 25.218], [1.463, 6.578, 25.584], [8.738, 8.546, 18.169], [1.462, 1.329, 25.588], [10.225, 0.977, 21.491], [10.228, 6.275, 21.561], [1.559, 10.389, 21.696], [6.716, 0.034, 25.218], [3.219, 3.814, 23.826], [8.464, 2.698, 24.115], [7.034, 2.218, 19.876], [6.712, 3.815, 23.828], [3.218, 1.287, 23.635], [4.967, 9.385, 25.645], [1.36, 3.683, 20.396], [6.711, 6.538, 23.636], [9.984, 0.158, 17.216], [6.714, 9.066, 23.825], [10.259, 4.873, 20.042], [10.216, 6.536, 23.631], [8.465, 7.949, 24.115], [6.715, 5.283, 25.219], [1.462, 8.86, 20.294], [1.554, 2.438, 21.976], [8.462, 8.899, 20.315], [9.738, 7.301, 15.905], [4.968, 8.845, 20.21], [1.469, 4.136, 25.641], [3.217, 6.537, 23.634], [4.97, 1.328, 25.594], [6.729, 7.631, 20.038], [8.467, 6.575, 25.585], [5.097, 3.749, 20.323], [6.746, 6.287, 21.526], [10.217, 3.812, 23.826], [4.966, 7.947, 24.116], [1.468, 2.698, 24.114], [10.217, 5.284, 25.214], [8.482, 5.167, 21.782], [6.712, 0.967, 21.509], [1.492, 5.164, 21.813], [4.965, 2.697, 24.118], [6.715, 1.289, 23.634], [6.01, 2.963, 17.675], [6.247, 1.533, 18.311], [4.924, 10.348, 21.675], [5.684, 0.711, 15.119], [0.287, 1.568, 14.619], [0.703, 0.561, 16.05], [2.207, 1.894, 19.57], [5.493, 6.974, 16.637], [3.348, 2.882, 17.31], [2.165, 9.938, 13.405], [8.128, 9.236, 15.608], [3.245, 4.508, 20.048], [3.223, 10.36, 10.959], [5.008, 5.566, 17.398], [8.431, 7.695, 21.994], [7.399, 0.807, 17.092], [4.601, 1.835, 19.588], [7.328, 0.476, 15.244], [5.228, 8.252, 17.766], [2.036, 0.392, 12.027], [10.167, 3.944, 17.007], [3.272, 1.408, 18.099], [8.429, 10.392, 21.746], [0.568, 9.51, 15.438], [8.197, 2.028, 14.721], [10.202, 7.631, 20.146], [0.739, 5.153, 17.513], [0.548, 2.439, 17.102], [7.19, 6.796, 15.846], [10.108, 8.714, 17.113], [4.618, 7.163, 15.007]]}, "structure_after_r2SCAN": {"cell_angstrom": [10.5, 10.5, 31.0], "elements": "O Si O Si O O O Si O O Si Si O O Si Si O Si O Si O O O O O O Si O O Si Si O Si O O O O O O O O O Si O Si Si Si Si O O O O O O O O Si Si O O O O Si Si O O Si O O O O Si O O Hf O Hf O O O O O O O Hf Hf O Hf O O O O O O O O O O O Hf O Hf O O O Hf Hf O Hf O Hf O O O O Hf O O O O O Hf Hf Hf O Hf O Hf O O O O O Hf Hf O Hf Hf Hf O Hf O Hf O O V O O O V O Mo O O O O O O O O O Mo O Mo Mo Mo O O O O O O O Mo O", "tags": "1001101011100111000101100011100111001000000110010111100010001011001111101211211111111112221221112222222121112221222121212221111122212112222111221111111111111111111111111111111", "positions_angstrom": [[2.816, 0.474, 16.729], [8.084, 5.656, 6.779], [2.458, 1.23, 7.975], [10.02, 2.651, 14.147], [4.114, 6.235, 10.147], [4.621, 7.228, 5.684], [2.486, 2.971, 10.038], [8.967, 0.831, 7.363], [3.762, 7.039, 12.675], [6.365, 9.112, 11.178], [3.08, 3.361, 11.505], [7.81, 8.662, 6.98], [7.625, 8.585, 8.614], [8.317, 6.772, 10.852], [3.084, 6.324, 11.415], [7.063, 9.492, 9.788], [8.011, 5.58, 8.408], [2.859, 3.557, 5.946], [8.404, 7.239, 6.452], [7.925, 6.568, 12.434], [5.014, 1.647, 7.422], [8.805, 7.501, 13.43], [9.909, 2.983, 12.567], [6.356, 9.006, 6.348], [0.539, 3.223, 8.144], [4.599, 8.04, 8.147], [5.928, 2.368, 11.394], [9.215, 4.387, 10.42], [6.365, 6.792, 12.794], [5.016, 5.669, 6.098], [3.93, 6.607, 8.574], [5.628, 0.962, 12.127], [1.242, 7.387, 9.398], [2.591, 4.847, 11.867], [9.648, 1.973, 6.415], [4.716, 5.544, 7.676], [0.447, 0.178, 11.125], [10.43, 6.488, 9.131], [6.643, 5.344, 6.014], [5.637, 10.237, 8.937], [2.336, 6.854, 8.331], [2.965, 3.714, 7.558], [6.07, 1.26, 8.569], [7.384, 2.897, 11.807], [5.07, 7.511, 13.466], [10.417, 3.417, 6.625], [4.815, 8.59, 6.618], [8.829, 7.745, 15.019], [9.85, 0.458, 8.658], [7.631, 10.244, 13.32], [8.629, 9.802, 10.398], [2.476, 2.208, 12.474], [1.783, 7.146, 10.914], [3.967, 4.629, 5.351], [7.546, 1.38, 7.922], [0.984, 8.976, 9.223], [6.241, 10.016, 12.537], [3.644, 0.997, 6.833], [3.87, 9.921, 6.403], [9.304, 4.615, 6.394], [4.692, 3.369, 11.676], [1.226, 3.705, 5.642], [9.011, 5.835, 9.678], [8.708, 3.81, 11.853], [8.76, 9.914, 6.576], [3.258, 1.998, 5.586], [10.207, 9.985, 9.856], [5.246, 9.115, 13.444], [5.98, 2.258, 9.797], [8.315, 5.05, 12.807], [5.488, 0.554, 17.553], [2.073, 2.758, 8.51], [7.476, 4.848, 19.882], [3.952, 9.09, 23.713], [9.272, 3.766, 20.189], [9.123, 2.461, 21.85], [2.199, 7.976, 23.998], [1.626, 8.433, 17.858], [2.219, 7.716, 21.849], [10.944, 10.12, 19.891], [7.367, 10.209, 19.71], [10.897, 2.439, 20.003], [3.904, 10.088, 19.626], [10.257, 4.013, 15.005], [3.95, 1.024, 21.259], [3.95, 6.254, 21.417], [5.734, 2.497, 21.813], [10.95, 0.063, 25.101], [9.199, 4.16, 25.527], [5.698, 4.16, 25.534], [3.929, 7.577, 19.903], [9.201, 1.354, 25.476], [2.202, 9.414, 25.525], [5.682, 7.722, 21.818], [5.714, 5.207, 21.668], [9.455, 3.887, 17.967], [10.949, 9.09, 23.712], [9.198, 9.412, 25.527], [5.699, 6.603, 25.477], [3.951, 5.31, 25.103], [10.947, 1.313, 23.516], [3.952, 0.059, 25.104], [2.197, 6.604, 25.47], [9.363, 8.615, 18.051], [2.196, 1.356, 25.473], [10.936, 1.009, 21.382], [10.948, 6.314, 21.442], [2.272, 10.412, 21.582], [7.45, 0.061, 25.103], [3.952, 3.84, 23.712], [9.198, 2.724, 24.001], [7.717, 2.26, 19.777], [7.446, 3.841, 23.714], [3.951, 1.313, 23.521], [5.7, 9.411, 25.53], [2.078, 3.727, 20.296], [7.444, 6.564, 23.521], [10.609, 0.214, 17.134], [7.447, 9.092, 23.711], [10.99, 4.919, 19.906], [10.949, 6.562, 23.517], [9.198, 7.976, 24.001], [7.448, 5.309, 25.105], [2.164, 8.897, 20.174], [2.292, 2.462, 21.859], [9.18, 8.933, 20.189], [10.234, 7.35, 15.754], [5.668, 8.881, 20.104], [2.202, 4.162, 25.527], [3.951, 6.563, 23.519], [5.703, 1.354, 25.479], [7.433, 7.682, 19.927], [9.201, 6.601, 25.471], [5.812, 3.786, 20.212], [7.466, 6.32, 21.41], [10.951, 3.838, 23.712], [5.7, 7.973, 24.002], [2.201, 2.724, 24.0], [10.951, 5.31, 25.1], [9.209, 5.192, 21.659], [7.429, 0.998, 21.412], [2.208, 5.19, 21.713], [5.699, 2.723, 24.004], [7.448, 1.315, 23.519], [6.756, 2.928, 17.544], [6.912, 1.519, 18.254], [5.628, 10.381, 21.558], [6.082, 0.737, 15.128], [0.646, 1.533, 14.471], [1.262, 0.626, 15.939], [2.905, 1.939, 19.444], [5.964, 6.972, 16.589], [4.059, 2.87, 17.169], [2.429, 9.834, 13.122], [8.698, 9.306, 15.424], [3.957, 4.543, 19.936], [3.276, 10.561, 10.694], [5.639, 5.561, 17.428], [9.162, 7.715, 21.864], [7.97, 0.715, 16.968], [5.288, 1.882, 19.454], [7.731, 0.495, 15.147], [5.771, 8.271, 17.701], [2.149, 0.434, 11.885], [10.791, 4.016, 16.824], [3.914, 1.41, 17.974], [9.14, 10.414, 21.618], [1.162, 9.565, 15.322], [8.561, 2.057, 14.613], [10.912, 7.669, 20.012], [1.336, 5.286, 17.216], [1.221, 2.53, 16.867], [7.642, 6.899, 15.776], [10.709, 8.752, 16.954], [4.914, 7.083, 15.046]]}, "run_times": ["melt and quench of 2 cells with the learned potential PET-MAD, 64 runs (175 atoms): 3,344 to 6,126 s each on 4 vCPUs (AMD EPYC, Intel Xeon).", "r²SCAN relaxation, 128 runs (175 atoms): 108 to 1,922 s each on 16 vCPUs (AMD EPYC, Intel Xeon).", "HSE06 single point, 3 runs (175 atoms): 608 to 1,364 s each on 16 vCPUs (AMD EPYC, Intel Xeon)."]}